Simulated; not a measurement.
{"formula": "FeTi5N6", "space_group": "C2/m", "property": "relaxed structure and formation energy", "method": {"name": "r²SCAN", "program": "dft", "known_error": "On magnetic metals in our tests, it missed measured formation enthalpies by 0.08 eV per atom and volumes by 2% on average. Its competing phases and elements may have used any of our builds. Put on one zero, their energies agreed within 0.13 meV per atom in nine of ten, but about one magnetic run in fifty ended in another state."}, "notes": ["A learned potential took the relaxation's first steps, and DFT finished it. No distortion of lower symmetry was looked for, except any that an order of spins or orbitals brings, so the crystal may be unstable against one.", "The hull is built from a list of measured and predicted phases of these elements, in the same method. Most of those were relaxed by a learned potential and then loosely by DFT, which in a few left the potential's cell as it was.", "In our tests the cohesive energies of 22 transition metals missed by 0.4 eV per atom on average, and a compound carries its elements' errors in proportion.", "The states at the Fermi level are averaged over about 0.1 eV.", "A label such as Ti1 counts that element's sites, in the structure's order.", "Our list of phases has no other structure of this formula, so none was compared.", "r²SCAN can give a metal moments that are too large, or that the real one lacks, and can choose the wrong order."], "caution": "Some of these results are doubtful; see the notes after them.", "structure": {"cell": {"a": 5.184, "b": 8.972, "c": 5.185, "beta": 109.52}, "sites": [["Fe", "2a", 0, 0, 0], ["Ti", "2d", 0, 0.5, 0.5], ["Ti", "4g", 0, 0.3348, 0], ["Ti", "4h", 0, 0.1621, 0.5], ["N", "4i", 0.2547, 0, 0.7479], ["N", "8j", 0.2457, 0.3305, 0.7453]], "relaxed_in": "r²SCAN", "before_relaxation": {"source": "a calculated one from the Alexandria database", "space_group": "C2/m", "cell": {"a": 5.204, "b": 9.011, "c": 5.205, "beta": 109.44}, "sites": [["Fe", "2a", 0, 0, 0], ["Ti", "2d", 0, 0.5, 0.5], ["Ti", "4g", 0, 0.3339, 0], ["Ti", "4h", 0, 0.1619, 0.5], ["N", "4i", 0.2549, 0, 0.7486], ["N", "8j", 0.2455, 0.33, 0.7453]]}}, "values": {"formation_energy_eV_per_atom": -1.634, "energy_above_hull_meV_per_atom": 34, "cohesive_energy_eV_per_atom": 6.37, "band_gap_eV": 0.0, "states_at_fermi_level_per_eV_per_atom": 0.39, "unenhanced_sommerfeld_coefficient_mJ_per_K2_per_mol_of_atoms": 0.91, "density_g_per_cm3": 5.54, "volume_Å3_per_atom": 9.47, "magnetic_order": "ferromagnetic", "kind_of_order_is_decided_in_this_method": false, "net_moment_μB_per_formula_unit": 4.06, "dimensions_of_bonding": 3, "is_polar": false, "nearest_neighbours_Å": {"Ti–N": 2.09, "Fe–N": 2.15}, "neighbours": {"Fe": "6 N at 2.15 Å and 12 Ti (4 at 2.97, 6 at 2.99 and 2 at 3.00 Å) [FeN₆ octahedron]", "Ti1": "6 N (2 at 2.09 and 4 at 2.11 Å), 10 Ti (4 at 2.97, 4 at 2.99 and 2 at 3.03 Å) and 2 Fe at 2.99 Å [TiN₆ octahedron]", "Ti2": "6 N (2 at 2.10, 2 at 2.12 and 2 at 2.13 Å), 9 Ti at 2.96 to 3.02 Å and 3 Fe (2 at 2.99 and 1 at 3.00 Å) [TiN₆ octahedron]", "Ti3": "6 N (2 at 2.09, 2 at 2.11 and 2 at 2.12 Å), 10 Ti at 2.91 to 3.03 Å and 2 Fe at 2.97 Å [TiN₆ octahedron]", "N1": "5 Ti (3 at 2.09 and 2 at 2.10 Å) and 1 Fe at 2.15 Å", "N2": "5 Ti (2 at 2.11, 2 at 2.12 and 1 at 2.13 Å) and 1 Fe at 2.15 Å"}, "lowest_mixture_of_other_formulas": [{"formula": "Ti8N9", "space_group": "P-1", "share_of_atoms": 0.885, "formation_energy_eV_per_atom": -1.872, "structure_is_from": "our own calculations"}, {"formula": "Fe8N", "space_group": "I4/mmm", "share_of_atoms": 0.067, "formation_energy_eV_per_atom": -0.06, "structure_is_from": "the Materials Project"}, {"formula": "FeN", "space_group": "F-43m", "share_of_atoms": 0.048, "formation_energy_eV_per_atom": -0.15, "structure_is_from": "the Materials Project"}], "energy_above_that_mixture_meV_per_atom": 34}, "notes_on_the_results": {"notes": ["Through its 6 N, Fe shares edges with 12 Ti, and corners with 6 Ti. Through their 6 N, Ti1 and Ti3 each share edges with 2 Fe and 10 Ti, and corners with 2 Fe and 4 Ti (Ti–N–Ti 177 to 178°). Through its 6 N, Ti2 shares edges with 3 Fe and 9 Ti, and corners with 6 Ti (Ti–N–Ti 177 to 178°).", "The formation energy is relative to ferromagnetic bcc Fe, ω-Ti (lower in r²SCAN than its usual form) and N₂ molecules.", "The magnetic order is undecided, since the lowest states are too close to rank with confidence."]}, "run_times": {"relaxation_and_ground_state": ["The learned potential PET-OMat, first guess at the structure, which DFT may not use (12 atoms): 8 s on 4 vCPUs (AMD EPYC).", "r²SCAN single point, 2 runs (12 atoms): 12 s (100 k-points, spin-polarised) and 13 s (288 k-points, light settings) on 4 vCPUs (AMD EPYC).", "r²SCAN single point, 11 runs (spin-polarised): from 7 s (12 atoms, 288 k-points, light settings) to 57 s (48 atoms, 84 k-points, light settings) on 16 vCPUs (AMD EPYC), summing to 3.2 min.", "r²SCAN relaxation, 3 runs (spin-polarised): from 20 s (12 atoms, 392 k-points, 5 steps) to 33 s (24 atoms, 384 k-points, 4 steps) on 16 vCPUs (AMD EPYC), summing to 80 s.", "r²SCAN single point with band energies (12 atoms, 768 k-points, bands at 583 k-points, spin-polarised): 42 s on 16 vCPUs (AMD EPYC).", "Together these used 86 vCPU-minutes."]}}